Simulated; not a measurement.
{"formula": "CdPuF5", "space_group": "C2/c", "property": "relaxed structure and formation energy", "method": {"name": "r²SCAN+U (U = 1 eV on Pu)", "program": "dft", "known_error": "On 18 oxides and halides of Np and Pu in our tests, each left out of the fit of its elements' energies, it missed measured formation enthalpies by 0.04 eV per atom on average, but, partly against estimated enthalpies, it put some halides 0.05 to 0.27 too low."}, "notes": ["A learned potential took the relaxation's first steps, and DFT finished it. No distortion of lower symmetry was looked for, except any that an order of spins or orbitals brings, so the crystal may be unstable against one.", "The values with spin–orbit coupling rest on a further run, with no atom moved and the spins started along c. All the others leave it out.", "The hull is built from a list of measured and predicted phases of these elements, in the same method. Most of those were relaxed by a learned potential and then loosely by DFT, which in a few left the potential's cell as it was.", "The energies of the metals with a U, and of O₂, F₂ and Cl₂, each have a shift that is fitted to measured formation enthalpies.", "The density takes Pu's mass number as 244.", "A label such as F1 counts that element's sites, in the structure's order.", "The formation energy is relative to hcp Cd, Pu's fitted energy and F₂'s fitted energy.", "Our list of phases has no other structure of this formula, so none was compared.", "The moments on plutonium are the spins alone, without the orbital moment, which opposes the spin and is usually as large or larger. The real moments on plutonium, and their order, may be quite different, or they may vanish. With five 5f electrons plutonium's real moment is about 1 μB at most, and with six it is zero, so a larger spin here doesn't mean a larger real moment.", "Plutonium has no stable isotope, so this crystal is radioactive.", "The formation energy isn't corrected for spin–orbit coupling.", "In our tests on NpO₂ and PuO₂, the gap in r²SCAN+U was 0.9 to 1.4 eV too narrow (against the measured gaps in McCleskey et al., J. Appl. Phys. 113, 013515, 2013).", "With spin–orbit coupling a gap in r²SCAN+U is usually too narrow, so it needn't be nearer the real one than the gap without.", "r²SCAN+U can choose the wrong magnetic order, or give one to a crystal that really has none."], "caution": "Some of these results are doubtful; see the notes after them.", "structure": {"cell": {"a": 9.643, "b": 7.142, "c": 8.073, "beta": 114.33}, "sites": [["Cd", "4a", 0, 0, 0], ["Pu", "4e", 0, 0.4559, 0.25], ["F", "4e", 0, 0.123, 0.25], ["F", "8f", 0.0081, 0.319, 0.97], ["F", "8f", 0.2464, 0.0237, 0.6291]], "relaxed_in": "r²SCAN+U (U = 1 eV on Pu)", "before_relaxation": {"source": "a calculated one from the Alexandria database", "space_group": "C2/c", "cell": {"a": 9.705, "b": 7.239, "c": 8.122, "beta": 114.13}, "sites": [["Cd", "4a", 0, 0, 0], ["Pu", "4e", 0, 0.4582, 0.25], ["F", "4e", 0, 0.1267, 0.25], ["F", "8f", 0.0081, 0.3202, 0.9684], ["F", "8f", 0.2492, 0.0244, 0.6314]]}}, "values": {"formation_energy_eV_per_atom": -3.365, "energy_above_hull_meV_per_atom": 127, "band_gap_eV": 1.84, "gap_is_direct": true, "least_direct_gap_eV": 1.84, "density_g_per_cm3": 5.92, "volume_Å3_per_atom": 18.09, "magnetic_order": "ferromagnetic", "kind_of_order_is_decided_in_this_method": false, "net_moment_μB_per_formula_unit": 5.0, "band_gap_with_spin_orbit_eV": 1.42, "dimensions_of_bonding": 3, "is_polar": false, "nearest_neighbours_Å": {"Cd–F": 2.17, "Pu–F": 2.23}, "neighbours": {"Cd": "6 F (2 at 2.17, 2 at 2.20 and 2 at 2.30 Å) [CdF₆ octahedron, angles 73 to 107°]", "Pu": "7 F at 2.23 to 2.49 Å [distorted PuF₇ pentagonal bipyramid]", "F1": "2 Cd at 2.20 Å and 1 Pu at 2.38 Å", "F2": "1 Cd at 2.30 Å and 2 Pu at 2.37 and 2.49 Å", "F3": "1 Cd at 2.17 Å and 1 Pu at 2.23 Å"}, "shortest_distances_of_other_pairs_Å": {"Cd–Pu": 3.83}, "lowest_mixture_of_other_formulas": [{"formula": "PuF3", "space_group": "P6_3cm", "share_of_atoms": 0.571, "formation_energy_eV_per_atom": -4.229, "structure_is_by_analogy": true}, {"formula": "CdF2", "space_group": "Fm-3m", "share_of_atoms": 0.429, "formation_energy_eV_per_atom": -2.509, "structure_is_from": "the Materials Project"}], "energy_above_that_mixture_meV_per_atom": 127}, "notes_on_the_results": {"notes": ["The lowest orders that were compared lie within 1 meV per magnetic atom of each other, so in this method the crystal would order only below about 10 K, if at all, unless other pairs of spins couple more strongly.", "Through its 6 F, Cd shares edges with 2 Pu, and corners with 2 Cd (Cd–F–Cd 133°) and 4 Pu. Through its 7 F, Pu shares edges with 2 Cd and 2 Pu, and corners with 4 Cd.", "The magnetic order is undecided, since the lowest states are too close to rank with confidence.", "The gap depends on the order: in r²SCAN+U and on the same k-points, another state, with opposed spins and no net moment, has a gap that is 0.11 eV wider.", "Occupations of the f shells' natural orbitals, out of 1 for each spin, with U = 1 eV on Pu: Pu, majority 0.99 × 5, 0.07, 0.04 and minority 0.05, 0.03 × 2, 0.02 × 2, 0.01 × 2. These 5f orbitals are found without spin–orbit coupling, which would mix them, so the real states are combinations of them.", "The electrons with a U may settle in several states, and this is the lowest that a search found in this cell.", "The band gap is direct, at Γ. Both edges of the gap belong to the majority spin."]}, "run_times": {"relaxation_and_ground_state": ["The learned potential PET-OMat, first guess at the structure, which DFT may not use (14 atoms): 11 s on 4 vCPUs (AMD EPYC).", "r²SCAN+U single point, 11 runs (spin-polarised): from 26 s (14 atoms, 30 k-points, light settings) to 61 s (14 atoms, 45 k-points) on 4 vCPUs (Intel Xeon), summing to 7.2 min.", "r²SCAN+U single point, 8 runs (spin-polarised): from 18 s (28 atoms, 15 k-points, light settings) to 86 s (14 atoms, 144 k-points) on 16 vCPUs (Intel Xeon), summing to 5.9 min.", "r²SCAN+U search for the lowest filling of the orbitals, 2 runs (14 atoms, 12 k-points, spin-polarised, light settings): 17 to 26 s each on 4 vCPUs (Intel Xeon).", "r²SCAN+U relaxation (14 atoms, 45 k-points, spin-polarised, 7 steps): 82 s on 16 vCPUs (Intel Xeon).", "r²SCAN+U single point with band energies, 2 runs (14 atoms, 144 k-points, spin-polarised): 34 s (bands at 21 k-points) and 35 s (bands at 106 k-points) on 16 vCPUs (Intel Xeon).", "r²SCAN+U single point with band energies (14 atoms, 30 k-points, bands at 12 k-points, spin-polarised): 62 s on 4 vCPUs (Intel Xeon).", "r²SCAN+U+SOC single point with band energies, 2 runs (14 atoms, 30 k-points): 73 s (bands at 12 k-points) and 7.6 min (with a search for the band edges over many further k-points) on 16 vCPUs (Intel Xeon).", "Together these used 5.2 vCPU-hours."]}}